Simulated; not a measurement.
{"formula": "Bi4Ir6O19", "space_group": "I23", "property": "magnetic moments under pressure", "method": {"name": "r²SCAN, from cells of slightly less and more volume with the shape and atoms relaxed, at 0 K", "program": "dft", "known_error": "In our tests of r²SCAN on three strongly magnetic metals, the net moment's fall with pressure was within 12% of the measured one in two of them, but three times too small in YFe₂, and in 29 crystals whose d ln m/d ln V was 1 or more, another meta-GGA found no magnetic order in half, and typically differed by a factor of two in the rest."}, "notes": ["The values leave out spin–orbit coupling.", "The remaining notes are on the crystal's structure and ground state.", "Without a U, r²SCAN can turn an insulating oxide or halide with moments into a metal.", "The magnetic orders were compared without spin–orbit coupling, which is strong on Ir, and can change which is lowest.", "r²SCAN can give a metal moments that are too large, or that the real one lacks, and can choose the wrong order."], "caution": "Some of these results are doubtful; see the notes after them.", "structure": {"cell": {"a": 8.994}, "sites": [["Bi", "8c", 0.1531, 0.1531, 0.1531], ["Ir", "12e", 0.1488, 0.5, 0], ["O", "2a", 0, 0, 0], ["O", "12d", 0.3256, 0, 0], ["O", "24f", 0.0116, 0.2834, 0.6662]], "relaxed_in": "r²SCAN", "starting_structure": "a calculated one from the Alexandria database"}, "values": {"log_moment_slope_with_log_volume": null, "hydrostatic_bulk_modulus_GPa": 122}, "ground_state": {"method": "r²SCAN", "program": "dft", "energy_above_hull_meV_per_atom": 99, "magnetic_order": "ferrimagnetic"}, "notes_on_the_results": {"notes": ["With 2% less and more volume (steps of 0.02 in ln V), and the shape and atoms relaxed, in the same magnetic order, the pressure changes by +2.45 and −2.45 GPa, which is a bulk modulus of 122 GPa.", "The integral of the spin density's size, which is 0.19 μB per atom, changes by −6.91% when squeezed and by +3.87% when stretched. Those make no single slope, as where the spin state changes. The squeezed side alone gives a d ln m/d ln V of 3.45 and the stretched side 1.94, and neither counts as a result.", "The remaining notes are on the crystal's structure and ground state.", "Spin–orbit coupling takes the ground state's density of states at the Fermi level from 0.21 to 0.29 per eV per atom."]}, "run_times": {"this_property": ["r²SCAN relaxation in a fixed cell, 6 runs (29 atoms, 256 k-points, spin-polarised): from 3.0 min (3 steps) to 5.3 min (6 steps) on 16 vCPUs (AMD EPYC), summing to 26 min."]}}